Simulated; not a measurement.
{"formula": "Cs4PbS3", "space_group": "P2_1", "property": "relaxed structure and formation energy", "method": {"name": "r²SCAN+rVV10", "program": "our DFT code"}, "notes": ["A learned potential took the relaxation's first steps, and DFT finished it. No distortion of lower symmetry was looked for, except any that an order of spins or orbitals brings, so the crystal may be unstable against one.", "The values with spin–orbit coupling rest on a further run, with no atom moved. All the others leave it out. In our tests on six compounds, our DFT code and VASP differed by 0.01 eV per atom on average in the coupling's effect on the formation energy.", "The hull is built from a list of measured and predicted phases of these elements, in the same method. Most of those were relaxed by a learned potential and then loosely by DFT, which in a few left the potential's cell as it was.", "Without spin–orbit coupling, which lowers free atoms of Tl, Pb, Bi and Po, the cohesive energy is too high.", "A label such as Cs1 counts that element's sites, in the structure's order.", "The formation energy is relative to bcc Cs, fcc Pb and orthorhombic S₈.", "Our list of phases has no other structure of this formula, so none was compared.", "The gap in r²SCAN+rVV10 is typically 20 to 30% too narrow, by our tests."], "structure": {"cell": {"a": 12.998, "b": 7.959, "c": 13.55, "beta": 113.93}, "sites": [["Cs", "2a", -0.0001, 0, 0.3834], ["Cs", "2a", 0.0538, 0.2364, 0.8829], ["Cs", "2a", 0.1495, 0.4373, 0.39], ["Cs", "2a", 0.2239, 0.7996, 0.8501], ["Cs", "2a", 0.2253, 0.5419, 0.1278], ["Cs", "2a", 0.3381, 0.9214, 0.5838], ["Cs", "2a", 0.4723, 0.1219, 0.1189], ["Cs", "2a", 0.4929, 0.3832, 0.5948], ["Pb", "2a", 0.2174, 0.0578, 0.1883], ["Pb", "2a", 0.3175, 0.2734, 0.764], ["S", "2a", 0.0265, 0.2175, 0.1417], ["S", "2a", 0.1254, 0.1157, 0.6599], ["S", "2a", 0.2136, 0.8213, 0.32], ["S", "2a", 0.2783, 0.5587, 0.658], ["S", "2a", 0.3136, 0.4001, 0.94], ["S", "2a", 0.3736, 0.261, 0.3288]], "relaxed_in": "r²SCAN+rVV10", "before_relaxation": {"source": "a guess, made by putting other elements into another crystal's structure, and relaxing or resizing it with learned potentials", "space_group": "P2_1", "cell": {"a": 13.095, "b": 8.171, "c": 13.649, "beta": 112.31}, "sites": [["Cs", "2a", 0.0093, 0, 0.3906], ["Cs", "2a", 0.0466, 0.2759, 0.8881], ["Cs", "2a", 0.1491, 0.452, 0.3894], ["Cs", "2a", 0.2031, 0.803, 0.8422], ["Cs", "2a", 0.244, 0.5435, 0.1438], ["Cs", "2a", 0.3347, 0.9262, 0.5851], ["Cs", "2a", 0.4847, 0.1477, 0.1174], ["Cs", "2a", 0.4847, 0.3993, 0.5913], ["Pb", "2a", 0.2333, 0.0621, 0.1953], ["Pb", "2a", 0.3109, 0.2887, 0.7628], ["S", "2a", 0.0454, 0.2175, 0.1521], ["S", "2a", 0.1222, 0.1304, 0.6656], ["S", "2a", 0.2221, 0.8299, 0.3233], ["S", "2a", 0.27, 0.568, 0.6574], ["S", "2a", 0.3114, 0.4128, 0.9404], ["S", "2a", 0.3819, 0.2645, 0.3329]]}}, "values": {"formation_energy_eV_per_atom": -1.176, "energy_above_hull_meV_per_atom": 2, "cohesive_energy_eV_per_atom": 3.11, "band_gap_eV": 2.34, "gap_is_direct": false, "least_direct_gap_eV": 2.39, "density_g_per_cm3": 4.33, "volume_Å3_per_atom": 40.04, "magnetic_order": "none", "formation_energy_with_spin_orbit_eV_per_atom": -1.162, "band_gap_with_spin_orbit_eV": 2.31, "least_direct_gap_with_spin_orbit_eV": 2.38, "dimensions_of_bonding": 3, "is_polar": true, "nearest_neighbours_Å": {"Pb–S": 2.61, "Cs–S": 3.25}, "neighbours": {"Cs1 and Cs3": "5 S at 3.40 to 3.84 Å", "Cs2": "6 S at 3.40 to 4.24 Å, 5 Cs at 3.89 to 4.29 Å and 2 Pb at 4.07 and 4.14 Å", "Cs4": "4 S at 3.37 to 3.53 Å [CsS₄, all to one side, with angles of 68 to 155°]", "Cs5": "5 S at 3.38 to 4.04 Å, 2 Cs at 3.89 and 3.99 Å and 1 Pb at 3.95 Å", "Cs6 and Cs8": "4 S at 3.25 to 3.67 Å [CsS₄, with angles of 71 to 148°]", "Cs7": "4 S at 3.31 to 3.73 Å [CsS₄, all to one side, with angles of 66 to 147°]", "Pb1 and Pb2": "3 S at 2.61 to 2.69 Å [PbS₃ trigonal pyramid]", "S1": "1 Pb at 2.63 Å and 8 Cs at 3.37 to 4.24 Å", "S2, S3, S4 and S6": "1 Pb at 2.61 to 2.69 Å and 6 Cs at 3.25 to 3.73 Å", "S5": "1 Pb at 2.61 Å and 5 Cs at 3.31 to 3.65 Å"}, "shortest_distances_of_other_pairs_Å": {"Cs–Pb": 3.76, "Cs–Cs": 3.88}, "lowest_mixture_of_other_formulas": [{"formula": "Cs6Pb2S5", "space_group": "P-1", "share_of_atoms": 0.812, "formation_energy_eV_per_atom": -1.154, "structure_is_by_analogy": true}, {"formula": "Cs2S", "space_group": "Pnma", "share_of_atoms": 0.188, "formation_energy_eV_per_atom": -1.279, "structure_is_from": "the Materials Project"}], "energy_above_that_mixture_meV_per_atom": 2}, "notes_on_the_results": {"notes": ["The relaxed crystal is itself among the listed phases, one built by analogy with a form of Cs₄PbO₃.", "No moments survive from a start with parallel spins.", "The band gap is indirect, from the zone-boundary point k = (0, 0, 0.5) to the zone-boundary point k = (0.5, 0, −0.5). At their nearest, the two edges' k-points lie 0.26 Å⁻¹ apart. The least direct gap lies at the zone-boundary point k = (0.5, 0, −0.5). Here k is in the reciprocal axes of the conventional cell."], "on_the_method": {"known_error": "On compounds with a large volume per atom in our tests, it missed measured formation enthalpies by 0.06 eV per atom and volumes by 1.7% on average. Its competing phases and elements may have used any of our builds. Put on one zero, their energies agreed within 0.13 meV per atom in nine of ten, but about one magnetic run in fifty ended in another state."}}, "run_times": {"relaxation_and_ground_state": ["The learned potential PET-MAD, first guess at the structure, which DFT may not use (32 atoms): 16 s on 4 vCPUs (AMD EPYC).", "Our DFT code, r²SCAN+rVV10 single point, 2 runs (32 atoms, 9 k-points): 6 s and 34 s (spin-polarised) on 16 vCPUs.", "Our DFT code, r²SCAN+rVV10 relaxation, 2 runs (32 atoms): 18 s (9 k-points, 7 steps) and 23 s (36 k-points, 2 steps) on 16 vCPUs (AMD EPYC).", "Our DFT code, r²SCAN+rVV10 single point with band energies, 3 runs (32 atoms, 9 k-points): from 12 s (bands at 10 k-points) to 67 s (bands at 31 k-points) on 16 vCPUs, summing to 1.7 min.", "Our DFT code, r²SCAN+rVV10+SOC single point with band energies (32 atoms, 9 k-points, bands at 13 k-points): 1.8 min on 16 vCPUs (Intel Xeon).", "Together these used 79 vCPU-minutes."]}}